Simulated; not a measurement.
{"material": "amorphous Sc₀.₈Zn₀.₂O₁.₄ on GaN", "family": "amorphous insulators on GaN and silicon carbide", "design": {"channel": "GaN", "host": "Sc", "guest": "Zn", "share": 0.2, "nitrogen": 0}, "what": "one periodic stack of amorphous Sc₀.₈Zn₀.₂O₁.₄ and GaN(0001), with two interfaces", "formula": "Ga120Sc40Zn10H18N120O79", "method": "Quenched from the melt with the learned potential PET-MAD, and partly relaxed in r²SCAN with the channel's inner planes held. The barriers use this stack's line-up, HSE06 edges for the channel, and dielectric-dependent PBE0 edges for the vibrating glass. The channel is two mirrored halves, whose backs are capped with hydrogen and face each other across a gap.", "check_against_measurements": {"summary": "Barriers for holes were compared with 18 photoemission values from three groups, mostly of simple oxides on GaN. A change of insulator within one group's values was 0.63 eV off, against 1.03 eV for predicting no change, but among the metal oxides alone it was hardly better than predicting no change. Barriers for electrons failed the same check (1.6 eV off, no better than no change), and oxynitrides, the interface's own dipole and the other properties are unchecked.", "properties": {"barrier for holes": {"bar": "missed, with an error in a change of 0.63 eV, where 0.5 was allowed and predicting no change gives 1.03", "least_change_taken_as_resolved": "0.65 eV"}}, "failed": {"barrier for electrons": "an error in a change of 1.63 eV, against a bar of 0.50 and 1.60 for predicting no change"}}, "known_limit": "Against 12 measured cases on GaN and SiC, ten of this method's conduction edges were within about 0.8 eV, as often high as low. MgO's was about 3 eV too low, and that of an oxide of Al and Ti 1.5 eV too high. So a change in the barrier for electrons between insulators was no better than predicting none.", "caveats": ["By our own rule, a cell is partly crystallised if its cations' strongest Bragg peak is over half a perfect crystal's. Glassy ones have 0.15 to 0.4 of it, and some lie between.", "The hybrid's gaps of these glasses can miss those of real films by about 2 eV either way. Silica's is 9.9 eV against a measured 8.9 (Afanas'ev and Stesmans, 2000), and MgO's barriers on GaN are 2.3 eV for holes and 0.1 for electrons, against a measured 1.2 and 2.8 (Supardan and colleagues, 2019)."], "quench_ps": 13.8, "partly_crystallised": false, "strongest_bragg_peak_of_the_cations": 0.236, "barriers_ev": {"electrons": 1.533, "holes": 0.768}, "r2scan_gap_at_one_k_point_ev": 2.395, "largest_force_left_ev_angstrom": 0.089, "structure_from_learned_potential": {"lattice_angstrom": [[9.567, 5.524, 0.0], [-9.567, 5.524, 0.0], [0.0, 0.0, 46.941]], "sites_fractional": [["Ga", 0.9993, 0.499, 0.598], ["Ga", 0.1649, 0.8302, 0.5977], ["Ga", 0.9965, 0.9972, 0.5966], ["Ga", 0.1641, 0.3323, 0.5968], ["Ga", 0.3303, 0.6642, 0.5981], ["Ga", 0.3322, 0.1672, 0.5964], ["Ga", 0.4985, 0.4982, 0.5959], ["Ga", 0.6666, 0.8337, 0.5979], ["Ga", 0.4973, 0.9979, 0.5983], ["Ga", 0.6638, 0.3313, 0.5966], ["Ga", 0.8339, 0.6677, 0.5982], ["Ga", 0.8302, 0.1643, 0.5967], ["N", 0.1651, 0.6643, 0.5841], ["N", 0.3314, 0.9981, 0.5843], ["N", 0.1641, 0.1651, 0.5837], ["N", 0.3314, 0.4992, 0.5837], ["N", 0.498, 0.8316, 0.5846], ["N", 0.4987, 0.3323, 0.5829], ["N", 0.6674, 0.6675, 0.584], ["N", 0.8309, 0.9986, 0.5835], ["N", 0.6629, 0.1637, 0.5838], ["N", 0.8326, 0.4999, 0.5844], ["N", 0.9996, 0.8315, 0.5838], ["N", 0.9969, 0.332, 0.5838], ["Ga", 0.1666, 0.6663, 0.5425], ["Ga", 0.3332, 0.9995, 0.5426], ["Ga", 0.1663, 0.1665, 0.5423], ["Ga", 0.333, 0.5002, 0.5423], ["Ga", 0.4998, 0.8332, 0.5428], ["Ga", 0.5, 0.3331, 0.5418], ["Ga", 0.6674, 0.6672, 0.5425], ["Ga", 0.8329, 0.9997, 0.5421], ["Ga", 0.6659, 0.166, 0.5423], ["Ga", 0.8336, 0.5003, 0.5426], ["Ga", 0.0001, 0.8329, 0.5424], ["Ga", 0.9996, 0.3334, 0.5423], ["N", 0.0, 0.5, 0.5288], ["N", 0.1667, 0.8333, 0.5288], ["N", 0.0, 0.0, 0.5288], ["N", 0.1667, 0.3333, 0.5288], ["N", 0.3333, 0.6667, 0.5288], ["N", 0.3333, 0.1667, 0.5288], ["N", 0.5, 0.5, 0.5288], ["N", 0.6667, 0.8333, 0.5288], ["N", 0.5, 0.0, 0.5288], ["N", 0.6667, 0.3333, 0.5288], ["N", 0.8333, 0.6667, 0.5288], ["N", 0.8333, 0.1667, 0.5288], ["Ga", 0.0, 0.5, 0.4871], ["Ga", 0.1667, 0.8333, 0.4871], ["Ga", 0.0, 0.0, 0.4871], ["Ga", 0.1667, 0.3333, 0.4871], ["Ga", 0.3333, 0.6667, 0.4871], ["Ga", 0.3333, 0.1667, 0.4871], ["Ga", 0.5, 0.5, 0.4871], ["Ga", 0.6667, 0.8333, 0.4871], ["Ga", 0.5, 0.0, 0.4871], ["Ga", 0.6667, 0.3333, 0.4871], ["Ga", 0.8333, 0.6667, 0.4871], ["Ga", 0.8333, 0.1667, 0.4871], ["N", 0.1667, 0.6667, 0.4734], ["N", 0.3333, 1.0, 0.4734], ["N", 0.1667, 0.1667, 0.4734], ["N", 0.3333, 0.5, 0.4734], ["N", 0.5, 0.8333, 0.4734], ["N", 0.5, 0.3333, 0.4734], ["N", 0.6667, 0.6667, 0.4734], ["N", 0.8333, 1.0, 0.4734], ["N", 0.6667, 0.1667, 0.4734], ["N", 0.8333, 0.5, 0.4734], ["N", 0.0, 0.8333, 0.4734], ["N", 1.0, 0.3333, 0.4734], ["Ga", 0.1667, 0.6667, 0.4317], ["Ga", 0.3333, 1.0, 0.4317], ["Ga", 0.1667, 0.1667, 0.4317], ["Ga", 0.3333, 0.5, 0.4317], ["Ga", 0.5, 0.8333, 0.4317], ["Ga", 0.5, 0.3333, 0.4317], ["Ga", 0.6667, 0.6667, 0.4317], ["Ga", 0.8333, 1.0, 0.4317], ["Ga", 0.6667, 0.1667, 0.4317], ["Ga", 0.8333, 0.5, 0.4317], ["Ga", 0.0, 0.8333, 0.4317], ["Ga", 1.0, 0.3333, 0.4317], ["N", 0.0, 0.5, 0.4181], ["N", 0.1667, 0.8333, 0.4181], ["N", 0.0, 0.0, 0.4181], ["N", 0.1667, 0.3333, 0.4181], ["N", 0.3333, 0.6667, 0.4181], ["N", 0.3333, 0.1667, 0.4181], ["N", 0.5, 0.5, 0.4181], ["N", 0.6667, 0.8333, 0.4181], ["N", 0.5, 0.0, 0.4181], ["N", 0.6667, 0.3333, 0.4181], ["N", 0.8333, 0.6667, 0.4181], ["N", 0.8333, 0.1667, 0.4181], ["Ga", 0.0, 0.5, 0.3764], ["Ga", 0.1667, 0.8333, 0.3764], ["Ga", 0.0, 0.0, 0.3764], ["Ga", 0.1667, 0.3333, 0.3764], ["Ga", 0.3333, 0.6667, 0.3764], ["Ga", 0.3333, 0.1667, 0.3764], ["Ga", 0.5, 0.5, 0.3764], ["Ga", 0.6667, 0.8333, 0.3764], ["Ga", 0.5, 0.0, 0.3764], ["Ga", 0.6667, 0.3333, 0.3764], ["Ga", 0.8333, 0.6667, 0.3764], ["Ga", 0.8333, 0.1667, 0.3764], ["N", 0.1667, 0.6667, 0.3628], ["N", 0.3333, 1.0, 0.3628], ["N", 0.1667, 0.1667, 0.3628], ["N", 0.3333, 0.5, 0.3628], ["N", 0.5, 0.8333, 0.3628], ["N", 0.5, 0.3333, 0.3628], ["N", 0.6667, 0.6667, 0.3628], ["N", 0.8333, 1.0, 0.3628], ["N", 0.6667, 0.1667, 0.3628], ["N", 0.8333, 0.5, 0.3628], ["N", 0.0, 0.8333, 0.3628], ["N", 1.0, 0.3333, 0.3628], ["H", 0.3333, 1.0, 0.341], ["H", 0.1667, 0.1667, 0.341], ["H", 0.3333, 0.5, 0.341], ["H", 0.5, 0.8333, 0.341], ["H", 0.6667, 0.6667, 0.341], ["H", 0.6667, 0.1667, 0.341], ["H", 0.8333, 0.5, 0.341], ["H", 0.0, 0.8333, 0.341], ["H", 1.0, 0.3333, 0.341], ["Ga", 0.0006, 0.5013, 0.0066], ["Ga", 0.1661, 0.8357, 0.998], ["Ga", 0.9993, 0.0001, 0.0018], ["Ga", 0.17, 0.3338, 0.0001], ["Ga", 0.3353, 0.6686, 0.0], ["Ga", 0.3297, 0.1667, 0.0002], ["Ga", 0.5058, 0.5073, 0.9976], ["Ga", 0.6682, 0.8419, 0.0001], ["Ga", 0.4998, 0.004, 0.0025], ["Ga", 0.661, 0.329, 0.9974], ["Ga", 0.8345, 0.6723, 0.9998], ["Ga", 0.8341, 0.1685, 0.9977], ["N", 0.1681, 0.6692, 0.0132], ["N", 0.3296, 0.9998, 0.0141], ["N", 0.1651, 0.1666, 0.0146], ["N", 0.338, 0.5035, 0.0131], ["N", 0.4992, 0.8355, 0.0143], ["N", 0.5003, 0.3373, 0.0123], ["N", 0.6687, 0.6729, 0.013], ["N", 0.8341, 0.0046, 0.0143], ["N", 0.6704, 0.172, 0.0134], ["N", 0.83, 0.4992, 0.0118], ["N", 0.0002, 0.8327, 0.0143], ["N", 0.0019, 0.3348, 0.0134], ["Ga", 0.1689, 0.6692, 0.0557], ["Ga", 0.3323, 0.9999, 0.0554], ["Ga", 0.1667, 0.1665, 0.0557], ["Ga", 0.3347, 0.5005, 0.0548], ["Ga", 0.5004, 0.8335, 0.0556], ["Ga", 0.5, 0.3342, 0.0545], ["Ga", 0.6663, 0.6675, 0.0548], ["Ga", 0.8332, 0.0005, 0.0554], ["Ga", 0.6681, 0.1681, 0.055], ["Ga", 0.8308, 0.4996, 0.0554], ["Ga", 0.0004, 0.8333, 0.0554], ["Ga", 0.0001, 0.3312, 0.0556], ["N", 0.0, 0.5, 0.069], ["N", 0.1667, 0.8333, 0.069], ["N", 0.0, 0.0, 0.069], ["N", 0.1667, 0.3333, 0.069], ["N", 0.3333, 0.6667, 0.069], ["N", 0.3333, 0.1667, 0.069], ["N", 0.5, 0.5, 0.069], ["N", 0.6667, 0.8333, 0.069], ["N", 0.5, 0.0, 0.069], ["N", 0.6667, 0.3333, 0.069], ["N", 0.8333, 0.6667, 0.069], ["N", 0.8333, 0.1667, 0.069], ["Ga", 0.0, 0.5, 0.1107], ["Ga", 0.1667, 0.8333, 0.1107], ["Ga", 0.0, 0.0, 0.1107], ["Ga", 0.1667, 0.3333, 0.1107], ["Ga", 0.3333, 0.6667, 0.1107], ["Ga", 0.3333, 0.1667, 0.1107], ["Ga", 0.5, 0.5, 0.1107], ["Ga", 0.6667, 0.8333, 0.1107], ["Ga", 0.5, 0.0, 0.1107], ["Ga", 0.6667, 0.3333, 0.1107], ["Ga", 0.8333, 0.6667, 0.1107], ["Ga", 0.8333, 0.1667, 0.1107], ["N", 0.1667, 0.6667, 0.1243], ["N", 0.3333, 1.0, 0.1243], ["N", 0.1667, 0.1667, 0.1243], ["N", 0.3333, 0.5, 0.1243], ["N", 0.5, 0.8333, 0.1243], ["N", 0.5, 0.3333, 0.1243], ["N", 0.6667, 0.6667, 0.1243], ["N", 0.8333, 1.0, 0.1243], ["N", 0.6667, 0.1667, 0.1243], ["N", 0.8333, 0.5, 0.1243], ["N", 0.0, 0.8333, 0.1243], ["N", 1.0, 0.3333, 0.1243], ["Ga", 0.1667, 0.6667, 0.166], ["Ga", 0.3333, 1.0, 0.166], ["Ga", 0.1667, 0.1667, 0.166], ["Ga", 0.3333, 0.5, 0.166], ["Ga", 0.5, 0.8333, 0.166], ["Ga", 0.5, 0.3333, 0.166], ["Ga", 0.6667, 0.6667, 0.166], ["Ga", 0.8333, 1.0, 0.166], ["Ga", 0.6667, 0.1667, 0.166], ["Ga", 0.8333, 0.5, 0.166], ["Ga", 0.0, 0.8333, 0.166], ["Ga", 1.0, 0.3333, 0.166], ["N", 0.0, 0.5, 0.1796], ["N", 0.1667, 0.8333, 0.1796], ["N", 0.0, 0.0, 0.1796], ["N", 0.1667, 0.3333, 0.1796], ["N", 0.3333, 0.6667, 0.1796], ["N", 0.3333, 0.1667, 0.1796], ["N", 0.5, 0.5, 0.1796], ["N", 0.6667, 0.8333, 0.1796], ["N", 0.5, 0.0, 0.1796], ["N", 0.6667, 0.3333, 0.1796], ["N", 0.8333, 0.6667, 0.1796], ["N", 0.8333, 0.1667, 0.1796], ["Ga", 0.0, 0.5, 0.2213], ["Ga", 0.1667, 0.8333, 0.2213], ["Ga", 0.0, 0.0, 0.2213], ["Ga", 0.1667, 0.3333, 0.2213], ["Ga", 0.3333, 0.6667, 0.2213], ["Ga", 0.3333, 0.1667, 0.2213], ["Ga", 0.5, 0.5, 0.2213], ["Ga", 0.6667, 0.8333, 0.2213], ["Ga", 0.5, 0.0, 0.2213], ["Ga", 0.6667, 0.3333, 0.2213], ["Ga", 0.8333, 0.6667, 0.2213], ["Ga", 0.8333, 0.1667, 0.2213], ["N", 0.1667, 0.6667, 0.235], ["N", 0.3333, 1.0, 0.235], ["N", 0.1667, 0.1667, 0.235], ["N", 0.3333, 0.5, 0.235], ["N", 0.5, 0.8333, 0.235], ["N", 0.5, 0.3333, 0.235], ["N", 0.6667, 0.6667, 0.235], ["N", 0.8333, 1.0, 0.235], ["N", 0.6667, 0.1667, 0.235], ["N", 0.8333, 0.5, 0.235], ["N", 0.0, 0.8333, 0.235], ["N", 1.0, 0.3333, 0.235], ["H", 0.3333, 1.0, 0.2567], ["H", 0.1667, 0.1667, 0.2567], ["H", 0.3333, 0.5, 0.2567], ["H", 0.5, 0.8333, 0.2567], ["H", 0.6667, 0.6667, 0.2567], ["H", 0.6667, 0.1667, 0.2567], ["H", 0.8333, 0.5, 0.2567], ["H", 0.0, 0.8333, 0.2567], ["H", 1.0, 0.3333, 0.2567], ["Sc", 0.664, 0.5013, 0.659], ["O", 0.3411, 0.4826, 0.6825], ["Sc", 0.6354, 0.6254, 0.7667], ["O", 0.5939, 0.1926, 0.7457], ["Zn", 0.1593, 0.9968, 0.6536], ["O", 0.9754, 0.0849, 0.7927], ["O", 0.861, 0.8507, 0.851], ["O", 0.6991, 0.7911, 0.7401], ["O", 0.0972, 0.8702, 0.8983], ["O", 0.8934, 0.3887, 0.7929], ["O", 0.672, 0.59, 0.8459], ["O", 0.9858, 0.9864, 0.6358], ["Sc", 0.7465, 0.3987, 0.7733], ["O", 0.9889, 0.1266, 0.8494], ["O", 0.132, 0.7993, 0.8028], ["Sc", 0.7096, 0.5027, 0.9361], ["Sc", 0.4048, 0.146, 0.765], ["Sc", 0.8683, 0.03, 0.9385], ["O", 0.5177, 0.3357, 0.6855], ["Sc", 0.2783, 0.8182, 0.7691], ["O", 0.1622, 0.8223, 0.6374], ["O", 0.4331, 0.565, 0.7414], ["O", 0.6174, 0.5208, 0.9], ["O", 0.8083, 0.1047, 0.7481], ["O", 0.0747, 0.317, 0.7448], ["Sc", 0.6771, 0.758, 0.8751], ["O", 0.8214, 0.1588, 0.6362], ["Sc", 0.837, 0.8367, 0.6666], ["O", 0.7413, 0.5569, 0.7926], ["O", 0.3672, 0.1817, 0.9057], ["O", 0.2534, 0.9579, 0.7455], ["O", 0.0225, 0.0397, 0.7354], ["Sc", 0.8563, 0.7119, 0.8209], ["Sc", 0.5244, 0.7577, 0.7236], ["O", 0.3246, 0.1585, 0.9611], ["O", 0.311, 0.6692, 0.8044], ["Sc", 0.6794, 0.3402, 0.7137], ["O", 0.008, 0.8388, 0.685], ["O", 0.1668, 0.3435, 0.7958], ["O", 0.2574, 0.1422, 0.7946], ["Sc", 0.9348, 0.2462, 0.783], ["O", 0.8186, 0.4848, 0.6805], ["O", 0.6656, 0.8363, 0.6377], ["O", 0.3343, 0.17, 0.6358], ["Sc", 0.284, 0.5252, 0.774], ["O", 0.5462, 0.7865, 0.9082], ["O", 0.6315, 0.3186, 0.849], ["Sc", 0.1499, 0.1883, 0.7649], ["O", 0.4344, 0.007, 0.7906], ["O", 0.3464, 0.6755, 0.9604], ["O", 0.6643, 0.1776, 0.6827], ["Sc", 0.4263, 0.4499, 0.8804], ["O", 0.6554, 0.6598, 0.681], ["Sc", 0.5787, 0.1421, 0.8249], ["O", 0.8528, 0.1698, 0.9596], ["O", 0.9377, 0.6248, 0.8512], ["Sc", 0.169, 0.0116, 0.7124], ["O", 0.327, 0.6593, 0.6379], ["Sc", 0.0515, 0.6785, 0.8859], ["Sc", 0.2228, 0.2219, 0.9316], ["Sc", 0.4961, 0.6553, 0.6584], ["O", 0.9893, 0.9834, 0.9626], ["O", 0.0001, 0.4952, 0.6378], ["Zn", 0.184, 0.699, 0.8286], ["O", 0.6454, 0.9018, 0.8539], ["Sc", 0.6152, 0.0404, 0.7649], ["Zn", 0.2496, 0.9842, 0.8179], ["O", 0.667, 0.8729, 0.9607], ["Sc", 0.1646, 0.4867, 0.6651], ["O", 0.426, 0.9551, 0.9085], ["O", 0.6588, 0.3275, 0.6359], ["O", 0.2001, 0.6241, 0.7518], ["O", 0.4981, 0.8225, 0.6833], ["Sc", 0.1708, 0.2078, 0.8276], ["O", 0.7222, 0.0959, 0.8043], ["Sc", 0.7477, 0.4904, 0.8705], ["Zn", 0.0013, 0.1569, 0.6558], ["Sc", 0.4781, 0.8551, 0.9407], ["O", 0.2965, 0.4047, 0.9105], ["O", 0.8519, 0.4255, 0.7356], ["O", 0.1389, 0.8189, 0.9598], ["Zn", 0.4318, 0.6247, 0.8257], ["O", 0.775, 0.8124, 0.7963], ["Zn", 0.339, 0.5119, 0.9449], ["Sc", 0.4853, 0.1599, 0.6618], ["O", 0.3187, 0.9993, 0.6823], ["Sc", 0.4669, 0.1431, 0.9389], ["O", 0.1856, 0.0453, 0.8519], ["O", 0.1614, 0.6551, 0.6829], ["Sc", 0.9476, 0.1603, 0.7158], ["O", 0.157, 0.3314, 0.6361], ["O", 0.0409, 0.1077, 0.912], ["O", 0.4257, 0.0006, 0.8499], ["Sc", 0.6646, 0.0003, 0.6628], ["O", 0.8308, 0.0074, 0.6838], ["O", 0.1961, 0.3359, 0.9622], ["Sc", 0.8344, 0.3279, 0.6593], ["O", 0.3124, 0.2304, 0.7368], ["O", 0.1553, 0.1476, 0.6816], ["Sc", 0.4349, 0.4132, 0.7169], ["Sc", 0.9983, 0.6653, 0.6653], ["O", 0.8372, 0.6703, 0.6382], ["O", 0.4971, 0.0141, 0.9638], ["Sc", 0.3225, 0.8281, 0.665], ["Sc", 0.3076, 0.0127, 0.882], ["O", 0.2352, 0.7253, 0.8681], ["Zn", 0.854, 0.9378, 0.7616], ["O", 0.4559, 0.6355, 0.8646], ["O", 0.6379, 0.3221, 0.957], ["O", 0.4724, 0.8583, 0.7498], ["Sc", 0.0105, 0.994, 0.8767], ["O", 0.6121, 0.4567, 0.7392], ["O", 0.8723, 0.5441, 0.9077], ["O", 0.4931, 0.9948, 0.6385], ["O", 0.5577, 0.2764, 0.7958], ["O", 0.5334, 0.537, 0.9574], ["Sc", 0.998, 0.8342, 0.939], ["Sc", 0.4558, 0.8387, 0.8741], ["Zn", 0.3035, 0.3101, 0.6587], ["Zn", 0.6486, 0.7203, 0.9372], ["O", 0.3631, 0.3496, 0.8434], ["O", 0.476, 0.5365, 0.7956], ["O", 0.991, 0.318, 0.6838], ["Sc", 0.5447, 0.4189, 0.8202], ["Sc", 0.8168, 0.9836, 0.8255], ["O", 0.8173, 0.8403, 0.9111], ["Zn", 0.0374, 0.4822, 0.7371], ["O", 0.5025, 0.4986, 0.6351], ["O", 0.8286, 0.6715, 0.9598]]}, "structure_after_r2scan": {"lattice_angstrom": [[9.567, 5.524, 0.0], [-9.567, 5.524, 0.0], [0.0, 0.0, 46.941]], "sites_fractional": [["Ga", 1.0, 0.4986, 0.5983], ["Ga", 0.1653, 0.83, 0.598], ["Ga", 0.9969, 0.9973, 0.597], ["Ga", 0.165, 0.3323, 0.5973], ["Ga", 0.3309, 0.6639, 0.5984], ["Ga", 0.3331, 0.1669, 0.5964], ["Ga", 0.4987, 0.4978, 0.5963], ["Ga", 0.667, 0.8333, 0.5981], ["Ga", 0.4979, 0.9978, 0.5984], ["Ga", 0.6642, 0.3311, 0.5968], ["Ga", 0.8345, 0.6675, 0.5984], ["Ga", 0.8304, 0.1638, 0.5968], ["N", 0.1658, 0.6643, 0.5843], ["N", 0.332, 0.9977, 0.5843], ["N", 0.1647, 0.1651, 0.5839], ["N", 0.332, 0.4991, 0.5838], ["N", 0.4985, 0.8315, 0.5848], ["N", 0.4994, 0.3325, 0.583], ["N", 0.6677, 0.667, 0.5843], ["N", 0.8314, 0.9983, 0.5836], ["N", 0.6633, 0.1636, 0.5838], ["N", 0.8334, 0.4998, 0.5846], ["N", 0.0001, 0.8317, 0.584], ["N", 0.9977, 0.3318, 0.584], ["Ga", 0.1666, 0.6663, 0.5427], ["Ga", 0.3333, 0.9994, 0.5427], ["Ga", 0.1663, 0.1666, 0.5424], ["Ga", 0.333, 0.5002, 0.5424], ["Ga", 0.4998, 0.8332, 0.543], ["Ga", 0.5001, 0.3333, 0.5419], ["Ga", 0.6674, 0.6672, 0.5427], ["Ga", 0.8329, 0.9997, 0.5423], ["Ga", 0.6659, 0.166, 0.5424], ["Ga", 0.8337, 0.5004, 0.5428], ["Ga", 0.0, 0.8329, 0.5426], ["Ga", 0.9997, 0.3334, 0.5425], ["N", 0.0, 0.5, 0.5288], ["N", 0.1667, 0.8333, 0.5288], ["N", 0.0, 0.0, 0.5288], ["N", 0.1667, 0.3333, 0.5288], ["N", 0.3333, 0.6667, 0.5288], ["N", 0.3333, 0.1667, 0.5288], ["N", 0.5, 0.5, 0.5288], ["N", 0.6667, 0.8333, 0.5288], ["N", 0.5, 0.0, 0.5288], ["N", 0.6667, 0.3333, 0.5288], ["N", 0.8333, 0.6667, 0.5288], ["N", 0.8333, 0.1667, 0.5288], ["Ga", 0.0, 0.5, 0.4871], ["Ga", 0.1667, 0.8333, 0.4871], ["Ga", 0.0, 0.0, 0.4871], ["Ga", 0.1667, 0.3333, 0.4871], ["Ga", 0.3333, 0.6667, 0.4871], ["Ga", 0.3333, 0.1667, 0.4871], ["Ga", 0.5, 0.5, 0.4871], ["Ga", 0.6667, 0.8333, 0.4871], ["Ga", 0.5, 0.0, 0.4871], ["Ga", 0.6667, 0.3333, 0.4871], ["Ga", 0.8333, 0.6667, 0.4871], ["Ga", 0.8333, 0.1667, 0.4871], ["N", 0.1667, 0.6667, 0.4734], ["N", 0.3333, 1.0, 0.4734], ["N", 0.1667, 0.1667, 0.4734], ["N", 0.3333, 0.5, 0.4734], ["N", 0.5, 0.8333, 0.4734], ["N", 0.5, 0.3333, 0.4734], ["N", 0.6667, 0.6667, 0.4734], ["N", 0.8333, 1.0, 0.4734], ["N", 0.6667, 0.1667, 0.4734], ["N", 0.8333, 0.5, 0.4734], ["N", 0.0, 0.8333, 0.4734], ["N", 1.0, 0.3333, 0.4734], ["Ga", 0.1667, 0.6667, 0.4317], ["Ga", 0.3333, 1.0, 0.4317], ["Ga", 0.1667, 0.1667, 0.4317], ["Ga", 0.3333, 0.5, 0.4317], ["Ga", 0.5, 0.8333, 0.4317], ["Ga", 0.5, 0.3333, 0.4317], ["Ga", 0.6667, 0.6667, 0.4317], ["Ga", 0.8333, 1.0, 0.4317], ["Ga", 0.6667, 0.1667, 0.4317], ["Ga", 0.8333, 0.5, 0.4317], ["Ga", 0.0, 0.8333, 0.4317], ["Ga", 1.0, 0.3333, 0.4317], ["N", 0.0, 0.5, 0.4181], ["N", 0.1667, 0.8333, 0.4181], ["N", 0.0, 0.0, 0.4181], ["N", 0.1667, 0.3333, 0.4181], ["N", 0.3333, 0.6667, 0.4181], ["N", 0.3333, 0.1667, 0.4181], ["N", 0.5, 0.5, 0.4181], ["N", 0.6667, 0.8333, 0.4181], ["N", 0.5, 0.0, 0.4181], ["N", 0.6667, 0.3333, 0.4181], ["N", 0.8333, 0.6667, 0.4181], ["N", 0.8333, 0.1667, 0.4181], ["Ga", 0.0, 0.5, 0.3764], ["Ga", 0.1667, 0.8333, 0.3764], ["Ga", 0.0, 0.0, 0.3764], ["Ga", 0.1667, 0.3333, 0.3764], ["Ga", 0.3333, 0.6667, 0.3764], ["Ga", 0.3333, 0.1667, 0.3764], ["Ga", 0.5, 0.5, 0.3764], ["Ga", 0.6667, 0.8333, 0.3764], ["Ga", 0.5, 0.0, 0.3764], ["Ga", 0.6667, 0.3333, 0.3764], ["Ga", 0.8333, 0.6667, 0.3764], ["Ga", 0.8333, 0.1667, 0.3764], ["N", 0.1667, 0.6667, 0.3628], ["N", 0.3333, 1.0, 0.3628], ["N", 0.1667, 0.1667, 0.3628], ["N", 0.3333, 0.5, 0.3628], ["N", 0.5, 0.8333, 0.3628], ["N", 0.5, 0.3333, 0.3628], ["N", 0.6667, 0.6667, 0.3628], ["N", 0.8333, 1.0, 0.3628], ["N", 0.6667, 0.1667, 0.3628], ["N", 0.8333, 0.5, 0.3628], ["N", 0.0, 0.8333, 0.3628], ["N", 1.0, 0.3333, 0.3628], ["H", 0.3333, 1.0, 0.341], ["H", 0.1667, 0.1667, 0.341], ["H", 0.3333, 0.5, 0.341], ["H", 0.5, 0.8333, 0.341], ["H", 0.6667, 0.6667, 0.341], ["H", 0.6667, 0.1667, 0.341], ["H", 0.8333, 0.5, 0.341], ["H", 0.0, 0.8333, 0.341], ["H", 1.0, 0.3333, 0.341], ["Ga", 0.0009, 0.5006, 0.0063], ["Ga", 0.1663, 0.8347, 0.9982], ["Ga", 0.9996, 0.9989, 0.0016], ["Ga", 0.1699, 0.3319, 0.0002], ["Ga", 0.3357, 0.6672, 0.9997], ["Ga", 0.33, 0.1657, 0.0004], ["Ga", 0.5061, 0.506, 0.9977], ["Ga", 0.6688, 0.8404, 0.0005], ["Ga", 0.4999, 0.0023, 0.0028], ["Ga", 0.6605, 0.3269, 0.9974], ["Ga", 0.8348, 0.6709, 0.0001], ["Ga", 0.8343, 0.1667, 0.9976], ["N", 0.1688, 0.6681, 0.0133], ["N", 0.3303, 0.999, 0.0144], ["N", 0.1654, 0.1651, 0.0147], ["N", 0.338, 0.5022, 0.0132], ["N", 0.4993, 0.8337, 0.0144], ["N", 0.5006, 0.3363, 0.0125], ["N", 0.669, 0.6715, 0.0133], ["N", 0.835, 0.0036, 0.0144], ["N", 0.6709, 0.1707, 0.0135], ["N", 0.8299, 0.4975, 0.012], ["N", 0.0004, 0.8319, 0.0144], ["N", 0.0019, 0.3338, 0.0133], ["Ga", 0.169, 0.6691, 0.0555], ["Ga", 0.3322, 0.9998, 0.0554], ["Ga", 0.1666, 0.1662, 0.0556], ["Ga", 0.3348, 0.5005, 0.0547], ["Ga", 0.5002, 0.8332, 0.0555], ["Ga", 0.5, 0.3341, 0.0544], ["Ga", 0.6664, 0.6673, 0.0549], ["Ga", 0.8334, 0.0005, 0.0553], ["Ga", 0.6682, 0.168, 0.0549], ["Ga", 0.8307, 0.4993, 0.0553], ["Ga", 0.0003, 0.8333, 0.0553], ["Ga", 0.0, 0.3312, 0.0554], ["N", 0.0, 0.5, 0.069], ["N", 0.1667, 0.8333, 0.069], ["N", 0.0, 0.0, 0.069], ["N", 0.1667, 0.3333, 0.069], ["N", 0.3333, 0.6667, 0.069], ["N", 0.3333, 0.1667, 0.069], ["N", 0.5, 0.5, 0.069], ["N", 0.6667, 0.8333, 0.069], ["N", 0.5, 0.0, 0.069], ["N", 0.6667, 0.3333, 0.069], ["N", 0.8333, 0.6667, 0.069], ["N", 0.8333, 0.1667, 0.069], ["Ga", 0.0, 0.5, 0.1107], ["Ga", 0.1667, 0.8333, 0.1107], ["Ga", 0.0, 0.0, 0.1107], ["Ga", 0.1667, 0.3333, 0.1107], ["Ga", 0.3333, 0.6667, 0.1107], ["Ga", 0.3333, 0.1667, 0.1107], ["Ga", 0.5, 0.5, 0.1107], ["Ga", 0.6667, 0.8333, 0.1107], ["Ga", 0.5, 0.0, 0.1107], ["Ga", 0.6667, 0.3333, 0.1107], ["Ga", 0.8333, 0.6667, 0.1107], ["Ga", 0.8333, 0.1667, 0.1107], ["N", 0.1667, 0.6667, 0.1243], ["N", 0.3333, 1.0, 0.1243], ["N", 0.1667, 0.1667, 0.1243], ["N", 0.3333, 0.5, 0.1243], ["N", 0.5, 0.8333, 0.1243], ["N", 0.5, 0.3333, 0.1243], ["N", 0.6667, 0.6667, 0.1243], ["N", 0.8333, 1.0, 0.1243], ["N", 0.6667, 0.1667, 0.1243], ["N", 0.8333, 0.5, 0.1243], ["N", 0.0, 0.8333, 0.1243], ["N", 1.0, 0.3333, 0.1243], ["Ga", 0.1667, 0.6667, 0.166], ["Ga", 0.3333, 1.0, 0.166], ["Ga", 0.1667, 0.1667, 0.166], ["Ga", 0.3333, 0.5, 0.166], ["Ga", 0.5, 0.8333, 0.166], ["Ga", 0.5, 0.3333, 0.166], ["Ga", 0.6667, 0.6667, 0.166], ["Ga", 0.8333, 1.0, 0.166], ["Ga", 0.6667, 0.1667, 0.166], ["Ga", 0.8333, 0.5, 0.166], ["Ga", 0.0, 0.8333, 0.166], ["Ga", 1.0, 0.3333, 0.166], ["N", 0.0, 0.5, 0.1796], ["N", 0.1667, 0.8333, 0.1796], ["N", 0.0, 0.0, 0.1796], ["N", 0.1667, 0.3333, 0.1796], ["N", 0.3333, 0.6667, 0.1796], ["N", 0.3333, 0.1667, 0.1796], ["N", 0.5, 0.5, 0.1796], ["N", 0.6667, 0.8333, 0.1796], ["N", 0.5, 0.0, 0.1796], ["N", 0.6667, 0.3333, 0.1796], ["N", 0.8333, 0.6667, 0.1796], ["N", 0.8333, 0.1667, 0.1796], ["Ga", 0.0, 0.5, 0.2213], ["Ga", 0.1667, 0.8333, 0.2213], ["Ga", 0.0, 0.0, 0.2213], ["Ga", 0.1667, 0.3333, 0.2213], ["Ga", 0.3333, 0.6667, 0.2213], ["Ga", 0.3333, 0.1667, 0.2213], ["Ga", 0.5, 0.5, 0.2213], ["Ga", 0.6667, 0.8333, 0.2213], ["Ga", 0.5, 0.0, 0.2213], ["Ga", 0.6667, 0.3333, 0.2213], ["Ga", 0.8333, 0.6667, 0.2213], ["Ga", 0.8333, 0.1667, 0.2213], ["N", 0.1667, 0.6667, 0.235], ["N", 0.3333, 1.0, 0.235], ["N", 0.1667, 0.1667, 0.235], ["N", 0.3333, 0.5, 0.235], ["N", 0.5, 0.8333, 0.235], ["N", 0.5, 0.3333, 0.235], ["N", 0.6667, 0.6667, 0.235], ["N", 0.8333, 1.0, 0.235], ["N", 0.6667, 0.1667, 0.235], ["N", 0.8333, 0.5, 0.235], ["N", 0.0, 0.8333, 0.235], ["N", 1.0, 0.3333, 0.235], ["H", 0.3333, 1.0, 0.2567], ["H", 0.1667, 0.1667, 0.2567], ["H", 0.3333, 0.5, 0.2567], ["H", 0.5, 0.8333, 0.2567], ["H", 0.6667, 0.6667, 0.2567], ["H", 0.6667, 0.1667, 0.2567], ["H", 0.8333, 0.5, 0.2567], ["H", 0.0, 0.8333, 0.2567], ["H", 1.0, 0.3333, 0.2567], ["Sc", 0.6648, 0.5007, 0.6592], ["O", 0.3444, 0.486, 0.6838], ["Sc", 0.6406, 0.6251, 0.7671], ["O", 0.5908, 0.1909, 0.7466], ["Zn", 0.1619, 0.9979, 0.6535], ["O", 0.9737, 0.0838, 0.7921], ["O", 0.8667, 0.8464, 0.8518], ["O", 0.6968, 0.7907, 0.7412], ["O", 0.0974, 0.8629, 0.8987], ["O", 0.9015, 0.3943, 0.7887], ["O", 0.6799, 0.5887, 0.847], ["O", 0.9872, 0.9878, 0.6362], ["Sc", 0.7366, 0.3935, 0.7722], ["O", 0.9928, 0.121, 0.8487], ["O", 0.1212, 0.7886, 0.8045], ["Sc", 0.7105, 0.4986, 0.9365], ["Sc", 0.4004, 0.1451, 0.765], ["Sc", 0.8667, 0.0234, 0.9382], ["O", 0.5184, 0.3364, 0.6859], ["Sc", 0.2753, 0.8163, 0.7699], ["O", 0.1625, 0.8227, 0.6375], ["O", 0.4366, 0.564, 0.7438], ["O", 0.6201, 0.5224, 0.9006], ["O", 0.7947, 0.0943, 0.7484], ["O", 0.0552, 0.303, 0.7463], ["Sc", 0.6823, 0.7453, 0.8761], ["O", 0.82, 0.1569, 0.6362], ["Sc", 0.8379, 0.8365, 0.6666], ["O", 0.744, 0.5525, 0.7936], ["O", 0.3596, 0.1686, 0.9063], ["O", 0.2496, 0.9555, 0.7461], ["O", 0.0212, 0.0411, 0.7348], ["Sc", 0.8673, 0.7062, 0.8212], ["Sc", 0.521, 0.7534, 0.7243], ["O", 0.3237, 0.1533, 0.9617], ["O", 0.3344, 0.6902, 0.8083], ["Sc", 0.6795, 0.3373, 0.7132], ["O", 0.0089, 0.8389, 0.6854], ["O", 0.1806, 0.3475, 0.7961], ["O", 0.2517, 0.1399, 0.7941], ["Sc", 0.9163, 0.23, 0.7829], ["O", 0.8186, 0.4837, 0.6803], ["O", 0.6658, 0.8349, 0.6379], ["O", 0.3375, 0.1697, 0.6357], ["Sc", 0.3041, 0.5385, 0.7797], ["O", 0.5692, 0.8061, 0.9078], ["O", 0.6357, 0.3169, 0.8493], ["Sc", 0.1487, 0.195, 0.7641], ["O", 0.426, 0.0039, 0.7919], ["O", 0.3496, 0.6721, 0.9601], ["O", 0.6652, 0.1769, 0.683], ["Sc", 0.4263, 0.4451, 0.8807], ["O", 0.6569, 0.6596, 0.6812], ["Sc", 0.5744, 0.1391, 0.8251], ["O", 0.8526, 0.1637, 0.9596], ["O", 0.9408, 0.6177, 0.8528], ["Sc", 0.1664, 0.0085, 0.7119], ["O", 0.3286, 0.6588, 0.6382], ["Sc", 0.0532, 0.6704, 0.8873], ["Sc", 0.2206, 0.2134, 0.9318], ["Sc", 0.4974, 0.6559, 0.6589], ["O", 0.9908, 0.9812, 0.9626], ["O", 0.0013, 0.4949, 0.6381], ["Zn", 0.1979, 0.7084, 0.8304], ["O", 0.6335, 0.8671, 0.848], ["Sc", 0.6059, 0.0343, 0.7655], ["Zn", 0.232, 0.9795, 0.8155], ["O", 0.669, 0.8679, 0.9614], ["Sc", 0.1654, 0.4856, 0.666], ["O", 0.4274, 0.952, 0.9102], ["O", 0.6594, 0.3269, 0.6361], ["O", 0.1992, 0.6174, 0.7578], ["O", 0.4988, 0.8214, 0.6838], ["Sc", 0.1783, 0.2127, 0.8272], ["O", 0.7195, 0.0954, 0.8048], ["Sc", 0.7507, 0.4857, 0.8714], ["Zn", 0.0059, 0.1587, 0.6568], ["Sc", 0.4835, 0.8541, 0.9408], ["O", 0.2953, 0.3971, 0.911], ["O", 0.8484, 0.425, 0.7349], ["O", 0.1378, 0.8139, 0.9603], ["Zn", 0.4906, 0.6845, 0.827], ["O", 0.7901, 0.8102, 0.7965], ["Zn", 0.3382, 0.5052, 0.945], ["Sc", 0.4851, 0.1588, 0.6619], ["O", 0.3208, 0.9983, 0.6827], ["Sc", 0.4634, 0.1342, 0.9389], ["O", 0.1929, 0.0405, 0.8517], ["O", 0.1635, 0.6559, 0.6826], ["Sc", 0.9371, 0.1568, 0.7163], ["O", 0.1617, 0.3331, 0.6365], ["O", 0.0381, 0.1005, 0.9119], ["O", 0.4455, 0.9972, 0.8529], ["Sc", 0.6651, 0.9992, 0.663], ["O", 0.8293, 0.0045, 0.6841], ["O", 0.1961, 0.331, 0.9626], ["Sc", 0.8358, 0.3269, 0.6593], ["O", 0.3132, 0.2327, 0.7375], ["O", 0.1632, 0.1479, 0.6813], ["Sc", 0.436, 0.4142, 0.7177], ["Sc", 0.9992, 0.6642, 0.6657], ["O", 0.8378, 0.6702, 0.6384], ["O", 0.4977, 0.0093, 0.9644], ["Sc", 0.3238, 0.8275, 0.665], ["Sc", 0.3094, 0.0005, 0.8821], ["O", 0.2422, 0.7324, 0.8703], ["Zn", 0.8584, 0.9349, 0.7612], ["O", 0.4582, 0.6292, 0.8672], ["O", 0.6364, 0.317, 0.9573], ["O", 0.4648, 0.8518, 0.7505], ["Sc", 0.0192, 0.9918, 0.8761], ["O", 0.6127, 0.4541, 0.7405], ["O", 0.8729, 0.5391, 0.9091], ["O", 0.4938, 0.9944, 0.6386], ["O", 0.5521, 0.2746, 0.7963], ["O", 0.534, 0.5344, 0.9578], ["Sc", 0.9973, 0.8294, 0.9389], ["Sc", 0.4615, 0.8349, 0.8744], ["Zn", 0.3103, 0.3137, 0.6584], ["Zn", 0.6517, 0.7159, 0.9377], ["O", 0.3682, 0.3434, 0.8439], ["O", 0.4941, 0.5569, 0.7987], ["O", 0.9902, 0.311, 0.6831], ["Sc", 0.5495, 0.4223, 0.8209], ["Sc", 0.8235, 0.9747, 0.8248], ["O", 0.8206, 0.8284, 0.9128], ["Zn", 0.0239, 0.4752, 0.7486], ["O", 0.5005, 0.4959, 0.6355], ["O", 0.8287, 0.6666, 0.9605]]}, "definitions": "The barrier for holes is the channel's valence edge less the insulator's, and that for electrons is the insulator's conduction edge less the channel's. By our own rule, the glass's valence edge passes over one filled level for every 20 anions, which in oxides usually puts it 0.2 to 0.7 eV under the highest, and with nitrogen can put it further. Its conduction edge passes over up to as many empty levels that are spread over fewer than ten atoms.", "run_times": ["r²SCAN and HSE06 on the channel's crystal (4 atoms): 11 s on 16 vCPUs (Intel Xeon).", "melt, quench and vibrations of the glass with PET-MAD, 6 runs (108 atoms): 1,320 to 2,812 s each on 4 vCPUs (AMD EPYC, Intel Xeon).", "r²SCAN relaxation of the glass in the DFT code, 6 runs (108 atoms): 147 to 387 s each on 16 vCPUs (AMD EPYC, Intel Xeon).", "levels of the glass in the DFT code, once with HSE06 and twice with dielectric-dependent PBE0, 6 runs (108 atoms): 472 to 803 s each on 16 vCPUs (Intel Xeon).", "melt and quench of the insulator on the channel with PET-MAD, 10 runs (297 atoms): 1,403 to 1,915 s each on 16 vCPUs (AMD EPYC).", "r²SCAN relaxation of the stack in the DFT code, 10 runs (387 atoms): 379 to 889 s each on 16 vCPUs (Intel Xeon)."]}